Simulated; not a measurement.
{"material": "amorphous Lu₂O₃ on 4H-SiC", "family": "amorphous insulators on GaN and silicon carbide", "design": {"channel": "4H-SiC", "host": "Lu", "guest": null, "share": 0.1, "nitrogen": 0}, "what": "one periodic stack of partly crystallised Lu₂O₃ and 4H-SiC(0001), with two interfaces", "formula": "Lu38C120H24O69Si120", "method": "Quenched from the melt with the learned potential PET-MAD, and partly relaxed in r²SCAN with the channel's inner planes held. The barriers use this stack's line-up, HSE06 edges for the channel, and dielectric-dependent PBE0 edges for the vibrating glass. The channel is two mirrored halves, whose backs are capped with hydrogen and face each other across a gap.", "check_against_measurements": {"summary": "Barriers for holes were compared with 18 photoemission values from three groups, mostly of simple oxides on GaN. A change of insulator within one group's values was 0.63 eV off, against 1.03 eV for predicting no change, but among the metal oxides alone it was hardly better than predicting no change. Barriers for electrons failed the same check (1.6 eV off, no better than no change), and oxynitrides, the interface's own dipole and the other properties are unchecked.", "properties": {"barrier for holes": {"bar": "missed, with an error in a change of 0.63 eV, where 0.5 was allowed and predicting no change gives 1.03", "least_change_taken_as_resolved": "0.65 eV"}}, "failed": {"barrier for electrons": "an error in a change of 1.63 eV, against a bar of 0.50 and 1.60 for predicting no change"}}, "known_limit": "Against 12 measured cases on GaN and SiC, ten of this method's conduction edges were within about 0.8 eV, as often high as low. MgO's was about 3 eV too low, and that of an oxide of Al and Ti 1.5 eV too high. So a change in the barrier for electrons between insulators was no better than predicting none.", "caveats": ["By our own rule, a cell is partly crystallised if its cations' strongest Bragg peak is over half a perfect crystal's. Glassy ones have 0.15 to 0.4 of it, and some lie between.", "The hybrid's gaps of these glasses can miss those of real films by about 2 eV either way. Silica's is 9.9 eV against a measured 8.9 (Afanas'ev and Stesmans, 2000), and MgO's barriers on GaN are 2.3 eV for holes and 0.1 for electrons, against a measured 1.2 and 2.8 (Supardan and colleagues, 2019)."], "caution": "Some of these results are doubtful; see the notes after them.", "quench_ps": 13.8, "partly_crystallised": true, "strongest_bragg_peak_of_the_cations": 0.615, "barriers_ev": {"electrons": 0.256, "holes": 2.101}, "r2scan_gap_at_one_k_point_ev": 2.504, "largest_force_left_ev_angstrom": 0.161, "structure_from_learned_potential": {"lattice_angstrom": [[9.228, 5.328, 0.0], [-9.228, 5.328, 0.0], [0.0, 0.0, 44.773]], "sites_fractional": [["Si", 0.9954, 0.502, 0.613], ["Si", 0.1645, 0.8341, 0.6115], ["Si", 0.0087, 0.0076, 0.612], ["Si", 0.163, 0.3393, 0.6124], ["Si", 0.3344, 0.6687, 0.6137], ["Si", 0.3367, 0.1622, 0.6105], ["Si", 0.4858, 0.489, 0.6117], ["Si", 0.6704, 0.8349, 0.6128], ["Si", 0.5009, 0.9975, 0.6132], ["Si", 0.6627, 0.3371, 0.6115], ["Si", 0.8297, 0.6686, 0.6106], ["Si", 0.8319, 0.1677, 0.6134], ["C", 0.1656, 0.6664, 0.5992], ["C", 0.334, 0.9956, 0.5973], ["C", 0.1719, 0.1737, 0.5982], ["C", 0.3287, 0.502, 0.5979], ["C", 0.502, 0.833, 0.5989], ["C", 0.4973, 0.3314, 0.5966], ["C", 0.659, 0.6623, 0.5987], ["C", 0.8367, 0.0028, 0.5989], ["C", 0.6653, 0.168, 0.5993], ["C", 0.8316, 0.5022, 0.5977], ["C", 0.9987, 0.8359, 0.5978], ["C", 0.9956, 0.3348, 0.5987], ["Si", 0.1667, 0.6664, 0.5563], ["Si", 0.3337, 0.999, 0.5556], ["Si", 0.1676, 0.1683, 0.5559], ["Si", 0.3325, 0.5006, 0.5558], ["Si", 0.5001, 0.833, 0.5563], ["Si", 0.4996, 0.3331, 0.5552], ["Si", 0.6647, 0.6657, 0.5561], ["Si", 0.834, 0.0007, 0.5562], ["Si", 0.6663, 0.1667, 0.5564], ["Si", 0.8333, 0.5002, 0.5557], ["Si", 0.9998, 0.834, 0.5556], ["Si", 0.999, 0.3335, 0.5562], ["C", 0.1667, 0.5, 0.5419], ["C", 0.3333, 0.8333, 0.5419], ["C", 0.1667, 1.0, 0.5419], ["C", 0.3333, 0.3333, 0.5419], ["C", 0.5, 0.6667, 0.5419], ["C", 0.5, 0.1667, 0.5419], ["C", 0.6667, 0.5, 0.5419], ["C", 0.8333, 0.8333, 0.5419], ["C", 0.6667, 1.0, 0.5419], ["C", 0.8333, 0.3333, 0.5419], ["C", 0.0, 0.6667, 0.5419], ["C", 0.0, 0.1667, 0.5419], ["Si", 0.1667, 0.5, 0.4996], ["Si", 0.3333, 0.8333, 0.4996], ["Si", 0.1667, 1.0, 0.4996], ["Si", 0.3333, 0.3333, 0.4996], ["Si", 0.5, 0.6667, 0.4996], ["Si", 0.5, 0.1667, 0.4996], ["Si", 0.6667, 0.5, 0.4996], ["Si", 0.8333, 0.8333, 0.4996], ["Si", 0.6667, 1.0, 0.4996], ["Si", 0.8333, 0.3333, 0.4996], ["Si", 0.0, 0.6667, 0.4996], ["Si", 0.0, 0.1667, 0.4996], ["C", 0.1667, 0.6667, 0.4855], ["C", 0.3333, 0.0, 0.4855], ["C", 0.1667, 0.1667, 0.4855], ["C", 0.3333, 0.5, 0.4855], ["C", 0.5, 0.8333, 0.4855], ["C", 0.5, 0.3333, 0.4855], ["C", 0.6667, 0.6667, 0.4855], ["C", 0.8333, 0.0, 0.4855], ["C", 0.6667, 0.1667, 0.4855], ["C", 0.8333, 0.5, 0.4855], ["C", 0.0, 0.8333, 0.4855], ["C", 0.0, 0.3333, 0.4855], ["Si", 0.1667, 0.6667, 0.4434], ["Si", 0.3333, 0.0, 0.4434], ["Si", 0.1667, 0.1667, 0.4434], ["Si", 0.3333, 0.5, 0.4434], ["Si", 0.5, 0.8333, 0.4434], ["Si", 0.5, 0.3333, 0.4434], ["Si", 0.6667, 0.6667, 0.4434], ["Si", 0.8333, 0.0, 0.4434], ["Si", 0.6667, 0.1667, 0.4434], ["Si", 0.8333, 0.5, 0.4434], ["Si", 0.0, 0.8333, 0.4434], ["Si", 0.0, 0.3333, 0.4434], ["C", 1.0, 0.5, 0.4294], ["C", 0.1667, 0.8333, 0.4294], ["C", 0.0, 0.0, 0.4294], ["C", 0.1667, 0.3333, 0.4294], ["C", 0.3333, 0.6667, 0.4294], ["C", 0.3333, 0.1667, 0.4294], ["C", 0.5, 0.5, 0.4294], ["C", 0.6667, 0.8333, 0.4294], ["C", 0.5, 1.0, 0.4294], ["C", 0.6667, 0.3333, 0.4294], ["C", 0.8333, 0.6667, 0.4294], ["C", 0.8333, 0.1667, 0.4294], ["Si", 1.0, 0.5, 0.3871], ["Si", 0.1667, 0.8333, 0.3871], ["Si", 0.0, 0.0, 0.3871], ["Si", 0.1667, 0.3333, 0.3871], ["Si", 0.3333, 0.6667, 0.3871], ["Si", 0.3333, 0.1667, 0.3871], ["Si", 0.5, 0.5, 0.3871], ["Si", 0.6667, 0.8333, 0.3871], ["Si", 0.5, 1.0, 0.3871], ["Si", 0.6667, 0.3333, 0.3871], ["Si", 0.8333, 0.6667, 0.3871], ["Si", 0.8333, 0.1667, 0.3871], ["C", 0.1667, 0.6667, 0.373], ["C", 0.3333, 0.0, 0.373], ["C", 0.1667, 0.1667, 0.373], ["C", 0.3333, 0.5, 0.373], ["C", 0.5, 0.8333, 0.373], ["C", 0.5, 0.3333, 0.373], ["C", 0.6667, 0.6667, 0.373], ["C", 0.8333, 0.0, 0.373], ["C", 0.6667, 0.1667, 0.373], ["C", 0.8333, 0.5, 0.373], ["C", 0.0, 0.8333, 0.373], ["C", 0.0, 0.3333, 0.373], ["H", 0.1667, 0.6667, 0.3491], ["H", 0.3333, 0.0, 0.3491], ["H", 0.1667, 0.1667, 0.3491], ["H", 0.3333, 0.5, 0.3491], ["H", 0.5, 0.8333, 0.3491], ["H", 0.5, 0.3333, 0.3491], ["H", 0.6667, 0.6667, 0.3491], ["H", 0.8333, 0.0, 0.3491], ["H", 0.6667, 0.1667, 0.3491], ["H", 0.8333, 0.5, 0.3491], ["H", 0.0, 0.8333, 0.3491], ["H", 0.0, 0.3333, 0.3491], ["Si", 0.0008, 0.5058, 0.9997], ["Si", 0.1615, 0.8355, 0.0001], ["Si", 0.9978, 0.0046, 0.9979], ["Si", 0.169, 0.3372, 0.0002], ["Si", 0.334, 0.6724, 0.0013], ["Si", 0.3374, 0.1704, 0.9994], ["Si", 0.4987, 0.507, 0.9999], ["Si", 0.6673, 0.8396, 0.9986], ["Si", 0.4977, 0.0012, 0.0011], ["Si", 0.667, 0.3377, 0.0005], ["Si", 0.8301, 0.668, 0.999], ["Si", 0.8295, 0.1704, 0.9986], ["C", 0.1658, 0.6708, 0.0144], ["C", 0.3308, 0.0012, 0.0141], ["C", 0.1669, 0.1682, 0.013], ["C", 0.3325, 0.5039, 0.0144], ["C", 0.5018, 0.8371, 0.0146], ["C", 0.5006, 0.3392, 0.0138], ["C", 0.6665, 0.6719, 0.0134], ["C", 0.8334, 0.0052, 0.0129], ["C", 0.6649, 0.1697, 0.0141], ["C", 0.8339, 0.5039, 0.014], ["C", 0.9957, 0.8369, 0.013], ["C", 0.9993, 0.3363, 0.0128], ["Si", 0.1664, 0.6673, 0.0564], ["Si", 0.3327, 0.0001, 0.0562], ["Si", 0.1664, 0.1664, 0.0557], ["Si", 0.3333, 0.5004, 0.0565], ["Si", 0.5007, 0.834, 0.0565], ["Si", 0.5, 0.3344, 0.0561], ["Si", 0.6668, 0.6677, 0.0559], ["Si", 0.8335, 0.0009, 0.0556], ["Si", 0.6666, 0.1671, 0.0562], ["Si", 0.8335, 0.5008, 0.0562], ["Si", 0.9989, 0.8342, 0.0558], ["Si", 0.9996, 0.3336, 0.0557], ["C", 0.1667, 0.5, 0.0702], ["C", 0.3333, 0.8333, 0.0702], ["C", 0.1667, 1.0, 0.0702], ["C", 0.3333, 0.3333, 0.0702], ["C", 0.5, 0.6667, 0.0702], ["C", 0.5, 0.1667, 0.0702], ["C", 0.6667, 0.5, 0.0702], ["C", 0.8333, 0.8333, 0.0702], ["C", 0.6667, 1.0, 0.0702], ["C", 0.8333, 0.3333, 0.0702], ["C", 0.0, 0.6667, 0.0702], ["C", 0.0, 0.1667, 0.0702], ["Si", 0.1667, 0.5, 0.1125], ["Si", 0.3333, 0.8333, 0.1125], ["Si", 0.1667, 1.0, 0.1125], ["Si", 0.3333, 0.3333, 0.1125], ["Si", 0.5, 0.6667, 0.1125], ["Si", 0.5, 0.1667, 0.1125], ["Si", 0.6667, 0.5, 0.1125], ["Si", 0.8333, 0.8333, 0.1125], ["Si", 0.6667, 1.0, 0.1125], ["Si", 0.8333, 0.3333, 0.1125], ["Si", 0.0, 0.6667, 0.1125], ["Si", 0.0, 0.1667, 0.1125], ["C", 0.1667, 0.6667, 0.1266], ["C", 0.3333, 0.0, 0.1266], ["C", 0.1667, 0.1667, 0.1266], ["C", 0.3333, 0.5, 0.1266], ["C", 0.5, 0.8333, 0.1266], ["C", 0.5, 0.3333, 0.1266], ["C", 0.6667, 0.6667, 0.1266], ["C", 0.8333, 0.0, 0.1266], ["C", 0.6667, 0.1667, 0.1266], ["C", 0.8333, 0.5, 0.1266], ["C", 0.0, 0.8333, 0.1266], ["C", 0.0, 0.3333, 0.1266], ["Si", 0.1667, 0.6667, 0.1687], ["Si", 0.3333, 0.0, 0.1687], ["Si", 0.1667, 0.1667, 0.1687], ["Si", 0.3333, 0.5, 0.1687], ["Si", 0.5, 0.8333, 0.1687], ["Si", 0.5, 0.3333, 0.1687], ["Si", 0.6667, 0.6667, 0.1687], ["Si", 0.8333, 0.0, 0.1687], ["Si", 0.6667, 0.1667, 0.1687], ["Si", 0.8333, 0.5, 0.1687], ["Si", 0.0, 0.8333, 0.1687], ["Si", 0.0, 0.3333, 0.1687], ["C", 1.0, 0.5, 0.1826], ["C", 0.1667, 0.8333, 0.1826], ["C", 0.0, 0.0, 0.1826], ["C", 0.1667, 0.3333, 0.1826], ["C", 0.3333, 0.6667, 0.1826], ["C", 0.3333, 0.1667, 0.1826], ["C", 0.5, 0.5, 0.1826], ["C", 0.6667, 0.8333, 0.1826], ["C", 0.5, 1.0, 0.1826], ["C", 0.6667, 0.3333, 0.1826], ["C", 0.8333, 0.6667, 0.1826], ["C", 0.8333, 0.1667, 0.1826], ["Si", 1.0, 0.5, 0.2249], ["Si", 0.1667, 0.8333, 0.2249], ["Si", 0.0, 0.0, 0.2249], ["Si", 0.1667, 0.3333, 0.2249], ["Si", 0.3333, 0.6667, 0.2249], ["Si", 0.3333, 0.1667, 0.2249], ["Si", 0.5, 0.5, 0.2249], ["Si", 0.6667, 0.8333, 0.2249], ["Si", 0.5, 1.0, 0.2249], ["Si", 0.6667, 0.3333, 0.2249], ["Si", 0.8333, 0.6667, 0.2249], ["Si", 0.8333, 0.1667, 0.2249], ["C", 0.1667, 0.6667, 0.239], ["C", 0.3333, 0.0, 0.239], ["C", 0.1667, 0.1667, 0.239], ["C", 0.3333, 0.5, 0.239], ["C", 0.5, 0.8333, 0.239], ["C", 0.5, 0.3333, 0.239], ["C", 0.6667, 0.6667, 0.239], ["C", 0.8333, 0.0, 0.239], ["C", 0.6667, 0.1667, 0.239], ["C", 0.8333, 0.5, 0.239], ["C", 0.0, 0.8333, 0.239], ["C", 0.0, 0.3333, 0.239], ["H", 0.1667, 0.6667, 0.2629], ["H", 0.3333, 0.0, 0.2629], ["H", 0.1667, 0.1667, 0.2629], ["H", 0.3333, 0.5, 0.2629], ["H", 0.5, 0.8333, 0.2629], ["H", 0.5, 0.3333, 0.2629], ["H", 0.6667, 0.6667, 0.2629], ["H", 0.8333, 0.0, 0.2629], ["H", 0.6667, 0.1667, 0.2629], ["H", 0.8333, 0.5, 0.2629], ["H", 0.0, 0.8333, 0.2629], ["H", 0.0, 0.3333, 0.2629], ["O", 0.4589, 0.9725, 0.9033], ["Lu", 0.6419, 0.5322, 0.6738], ["Lu", 0.2525, 0.2923, 0.8048], ["Lu", 0.9846, 0.7202, 0.681], ["O", 0.1884, 0.0568, 0.8176], ["Lu", 0.442, 0.1733, 0.7466], ["O", 0.3486, 0.1732, 0.9632], ["O", 0.0493, 0.2364, 0.9084], ["O", 0.5157, 0.0654, 0.8344], ["O", 0.4621, 0.7749, 0.8513], ["O", 0.2606, 0.5375, 0.727], ["O", 0.9474, 0.8697, 0.7064], ["O", 0.4425, 0.9031, 0.7129], ["O", 0.1581, 0.351, 0.6492], ["Lu", 0.6629, 0.5351, 0.803], ["O", 0.0965, 0.3431, 0.7951], ["O", 0.5028, 0.9855, 0.6499], ["O", 0.8317, 0.1688, 0.6505], ["Lu", 0.1518, 0.5173, 0.682], ["Lu", 0.7981, 0.4392, 0.7448], ["O", 0.122, 0.5245, 0.8471], ["O", 0.1538, 0.8093, 0.9011], ["O", 0.27, 0.146, 0.8957], ["O", 0.8051, 0.5214, 0.6998], ["Lu", 0.6156, 0.1632, 0.9325], ["O", 0.1713, 0.8072, 0.8375], ["Lu", 0.5252, 0.7983, 0.6822], ["Lu", 0.0735, 0.5951, 0.8069], ["O", 0.7546, 0.1475, 0.901], ["O", 0.7032, 0.7482, 0.8207], ["O", 0.8222, 0.6554, 0.9622], ["O", 0.9963, 0.0143, 0.9604], ["Lu", 0.8926, 0.0349, 0.6791], ["O", 0.8146, 0.1688, 0.9619], ["O", 0.0079, 0.5174, 0.963], ["O", 0.9594, 0.375, 0.707], ["Lu", 0.111, 0.0384, 0.7378], ["Lu", 0.7154, 0.7116, 0.871], ["O", 0.3394, 0.6816, 0.965], ["O", 0.9352, 0.8859, 0.8603], ["O", 0.3444, 0.1446, 0.6465], ["Lu", 0.4903, 0.7252, 0.8065], ["O", 0.832, 0.2867, 0.8423], ["Lu", 0.7814, 0.41, 0.8751], ["Lu", 0.6428, 0.039, 0.7399], ["O", 0.1807, 0.3407, 0.9636], ["O", 0.305, 0.1167, 0.7055], ["Lu", 0.2525, 0.7102, 0.8702], ["Lu", 0.0456, 0.3501, 0.7492], ["Lu", 0.833, 0.0325, 0.9288], ["Lu", 0.688, 0.2049, 0.8044], ["Lu", 0.3348, 0.9665, 0.6785], ["O", 0.158, 0.8387, 0.6479], ["Lu", 0.4456, 0.5303, 0.7463], ["Lu", 0.0395, 0.3145, 0.8608], ["Lu", 0.3254, 0.9558, 0.8054], ["O", 0.6695, 0.8479, 0.9618], ["Lu", 0.428, 0.346, 0.8753], ["O", 0.5126, 0.0455, 0.7741], ["Lu", 0.2404, 0.2287, 0.6725], ["O", 0.5173, 0.5381, 0.9014], ["O", 0.3099, 0.274, 0.7562], ["O", 0.2393, 0.9478, 0.7574], ["O", 0.248, 0.3319, 0.8511], ["O", 0.6284, 0.4588, 0.8485], ["O", 0.6776, 0.852, 0.8999], ["O", 0.8226, 0.6724, 0.6472], ["O", 0.4537, 0.453, 0.6477], ["O", 0.5629, 0.634, 0.7034], ["O", 0.7211, 0.9434, 0.7092], ["Lu", 0.7584, 0.7919, 0.738], ["O", 0.8984, 0.6441, 0.8053], ["O", 0.0279, 0.5457, 0.7591], ["O", 0.8155, 0.2298, 0.7632], ["O", 0.6246, 0.335, 0.7809], ["O", 0.4412, 0.5117, 0.7955], ["O", 0.2898, 0.6355, 0.912], ["O", 0.5949, 0.3132, 0.9033], ["O", 0.6806, 0.5725, 0.7526], ["O", 0.1471, 0.8274, 0.9635], ["O", 0.9721, 0.4793, 0.9019], ["Lu", 0.3162, 0.8414, 0.9366], ["O", 0.5003, 0.5228, 0.9632], ["Lu", 0.5983, 0.9885, 0.8705], ["Lu", 0.9461, 0.8638, 0.8117], ["O", 0.6331, 0.2274, 0.7181], ["O", 0.985, 0.5036, 0.6499], ["O", 0.8054, 0.6099, 0.8998], ["O", 0.2946, 0.7384, 0.7913], ["Lu", 0.187, 0.1714, 0.9365], ["Lu", 0.9808, 0.662, 0.9296], ["Lu", 0.7841, 0.3127, 0.6787], ["O", 0.3393, 0.6682, 0.6508], ["O", 0.0396, 0.0319, 0.6483], ["O", 0.6688, 0.3405, 0.9638], ["O", 0.0728, 0.1803, 0.7076], ["Lu", 0.1537, 0.961, 0.8682], ["O", 0.1659, 0.7212, 0.6992], ["Lu", 0.1061, 0.441, 0.9316], ["O", 0.5596, 0.773, 0.7594], ["Lu", 0.5011, 0.6869, 0.9315], ["Lu", 0.259, 0.7468, 0.743], ["Lu", 0.6412, 0.4867, 0.9348], ["O", 0.4904, 0.9957, 0.9646], ["O", 0.6577, 0.3551, 0.6478], ["O", 0.6881, 0.8452, 0.6494], ["O", 0.9275, 0.9385, 0.7678]]}, "structure_after_r2scan": {"lattice_angstrom": [[9.228, 5.328, 0.0], [-9.228, 5.328, 0.0], [0.0, 0.0, 44.773]], "sites_fractional": [["Si", 0.9985, 0.498, 0.6125], ["Si", 0.1635, 0.8322, 0.6128], ["Si", 0.004, 0.0004, 0.6121], ["Si", 0.1676, 0.3307, 0.6138], ["Si", 0.3328, 0.6683, 0.6142], ["Si", 0.3425, 0.1735, 0.612], ["Si", 0.4977, 0.5071, 0.6109], ["Si", 0.6712, 0.8364, 0.6125], ["Si", 0.503, 0.0019, 0.6141], ["Si", 0.6667, 0.3327, 0.6094], ["Si", 0.8267, 0.662, 0.6115], ["Si", 0.8333, 0.1645, 0.6113], ["C", 0.1665, 0.6669, 0.5991], ["C", 0.3343, 0.0003, 0.5995], ["C", 0.1703, 0.1672, 0.5987], ["C", 0.3287, 0.5004, 0.5987], ["C", 0.5011, 0.834, 0.5996], ["C", 0.5028, 0.34, 0.5971], ["C", 0.6664, 0.6694, 0.5973], ["C", 0.8372, 0.0006, 0.598], ["C", 0.6668, 0.165, 0.5976], ["C", 0.8345, 0.5, 0.5974], ["C", 0.9972, 0.831, 0.5988], ["C", 0.0013, 0.3323, 0.599], ["Si", 0.1669, 0.6666, 0.5564], ["Si", 0.3336, 0.9997, 0.5565], ["Si", 0.1673, 0.167, 0.5562], ["Si", 0.3318, 0.5, 0.5562], ["Si", 0.4999, 0.8332, 0.5567], ["Si", 0.5002, 0.3348, 0.5554], ["Si", 0.6667, 0.6673, 0.5556], ["Si", 0.834, 0.9998, 0.5558], ["Si", 0.6663, 0.1656, 0.5557], ["Si", 0.8339, 0.5002, 0.5556], ["Si", 0.9993, 0.8327, 0.5561], ["Si", 0.0006, 0.3333, 0.5563], ["C", 0.1667, 0.5, 0.5419], ["C", 0.3333, 0.8333, 0.5419], ["C", 0.1667, 1.0, 0.5419], ["C", 0.3333, 0.3333, 0.5419], ["C", 0.5, 0.6667, 0.5419], ["C", 0.5, 0.1667, 0.5419], ["C", 0.6667, 0.5, 0.5419], ["C", 0.8333, 0.8333, 0.5419], ["C", 0.6667, 1.0, 0.5419], ["C", 0.8333, 0.3333, 0.5419], ["C", 0.0, 0.6667, 0.5419], ["C", 0.0, 0.1667, 0.5419], ["Si", 0.1667, 0.5, 0.4996], ["Si", 0.3333, 0.8333, 0.4996], ["Si", 0.1667, 1.0, 0.4996], ["Si", 0.3333, 0.3333, 0.4996], ["Si", 0.5, 0.6667, 0.4996], ["Si", 0.5, 0.1667, 0.4996], ["Si", 0.6667, 0.5, 0.4996], ["Si", 0.8333, 0.8333, 0.4996], ["Si", 0.6667, 1.0, 0.4996], ["Si", 0.8333, 0.3333, 0.4996], ["Si", 0.0, 0.6667, 0.4996], ["Si", 0.0, 0.1667, 0.4996], ["C", 0.1667, 0.6667, 0.4855], ["C", 0.3333, 0.0, 0.4855], ["C", 0.1667, 0.1667, 0.4855], ["C", 0.3333, 0.5, 0.4855], ["C", 0.5, 0.8333, 0.4855], ["C", 0.5, 0.3333, 0.4855], ["C", 0.6667, 0.6667, 0.4855], ["C", 0.8333, 0.0, 0.4855], ["C", 0.6667, 0.1667, 0.4855], ["C", 0.8333, 0.5, 0.4855], ["C", 0.0, 0.8333, 0.4855], ["C", 0.0, 0.3333, 0.4855], ["Si", 0.1667, 0.6667, 0.4434], ["Si", 0.3333, 0.0, 0.4434], ["Si", 0.1667, 0.1667, 0.4434], ["Si", 0.3333, 0.5, 0.4434], ["Si", 0.5, 0.8333, 0.4434], ["Si", 0.5, 0.3333, 0.4434], ["Si", 0.6667, 0.6667, 0.4434], ["Si", 0.8333, 0.0, 0.4434], ["Si", 0.6667, 0.1667, 0.4434], ["Si", 0.8333, 0.5, 0.4434], ["Si", 0.0, 0.8333, 0.4434], ["Si", 0.0, 0.3333, 0.4434], ["C", 1.0, 0.5, 0.4294], ["C", 0.1667, 0.8333, 0.4294], ["C", 0.0, 0.0, 0.4294], ["C", 0.1667, 0.3333, 0.4294], ["C", 0.3333, 0.6667, 0.4294], ["C", 0.3333, 0.1667, 0.4294], ["C", 0.5, 0.5, 0.4294], ["C", 0.6667, 0.8333, 0.4294], ["C", 0.5, 1.0, 0.4294], ["C", 0.6667, 0.3333, 0.4294], ["C", 0.8333, 0.6667, 0.4294], ["C", 0.8333, 0.1667, 0.4294], ["Si", 1.0, 0.5, 0.3871], ["Si", 0.1667, 0.8333, 0.3871], ["Si", 0.0, 0.0, 0.3871], ["Si", 0.1667, 0.3333, 0.3871], ["Si", 0.3333, 0.6667, 0.3871], ["Si", 0.3333, 0.1667, 0.3871], ["Si", 0.5, 0.5, 0.3871], ["Si", 0.6667, 0.8333, 0.3871], ["Si", 0.5, 1.0, 0.3871], ["Si", 0.6667, 0.3333, 0.3871], ["Si", 0.8333, 0.6667, 0.3871], ["Si", 0.8333, 0.1667, 0.3871], ["C", 0.1667, 0.6667, 0.373], ["C", 0.3333, 0.0, 0.373], ["C", 0.1667, 0.1667, 0.373], ["C", 0.3333, 0.5, 0.373], ["C", 0.5, 0.8333, 0.373], ["C", 0.5, 0.3333, 0.373], ["C", 0.6667, 0.6667, 0.373], ["C", 0.8333, 0.0, 0.373], ["C", 0.6667, 0.1667, 0.373], ["C", 0.8333, 0.5, 0.373], ["C", 0.0, 0.8333, 0.373], ["C", 0.0, 0.3333, 0.373], ["H", 0.1667, 0.6667, 0.3491], ["H", 0.3333, 0.0, 0.3491], ["H", 0.1667, 0.1667, 0.3491], ["H", 0.3333, 0.5, 0.3491], ["H", 0.5, 0.8333, 0.3491], ["H", 0.5, 0.3333, 0.3491], ["H", 0.6667, 0.6667, 0.3491], ["H", 0.8333, 0.0, 0.3491], ["H", 0.6667, 0.1667, 0.3491], ["H", 0.8333, 0.5, 0.3491], ["H", 0.0, 0.8333, 0.3491], ["H", 0.0, 0.3333, 0.3491], ["Si", 0.0015, 0.5013, 0.9992], ["Si", 0.1609, 0.8317, 1.0], ["Si", 0.9967, 0.9983, 0.9987], ["Si", 0.1691, 0.3319, 1.0], ["Si", 0.3351, 0.6681, 0.0015], ["Si", 0.3385, 0.1677, 0.0003], ["Si", 0.499, 0.502, 0.0001], ["Si", 0.6656, 0.8345, 0.9986], ["Si", 0.4949, 0.9961, 0.0017], ["Si", 0.6672, 0.3319, 0.0008], ["Si", 0.8295, 0.6626, 0.9985], ["Si", 0.8291, 0.1653, 0.9985], ["C", 0.1662, 0.6671, 0.014], ["C", 0.3293, 0.9976, 0.0146], ["C", 0.1663, 0.1638, 0.0132], ["C", 0.3323, 0.4992, 0.0143], ["C", 0.5015, 0.8334, 0.0149], ["C", 0.5021, 0.3362, 0.0142], ["C", 0.6666, 0.668, 0.0132], ["C", 0.8325, 0.0008, 0.0128], ["C", 0.6647, 0.1645, 0.0141], ["C", 0.8345, 0.4997, 0.0136], ["C", 0.9947, 0.8315, 0.013], ["C", 0.9992, 0.3321, 0.0123], ["Si", 0.1664, 0.6667, 0.0561], ["Si", 0.3321, 0.9992, 0.0564], ["Si", 0.1663, 0.1656, 0.0558], ["Si", 0.3332, 0.4996, 0.0563], ["Si", 0.5008, 0.8333, 0.0565], ["Si", 0.5004, 0.3341, 0.0562], ["Si", 0.6669, 0.6672, 0.0557], ["Si", 0.833, 0.0, 0.0556], ["Si", 0.6666, 0.1661, 0.0563], ["Si", 0.8338, 0.5003, 0.0559], ["Si", 0.9986, 0.833, 0.0557], ["Si", 0.9996, 0.3329, 0.0555], ["C", 0.1667, 0.5, 0.0702], ["C", 0.3333, 0.8333, 0.0702], ["C", 0.1667, 1.0, 0.0702], ["C", 0.3333, 0.3333, 0.0702], ["C", 0.5, 0.6667, 0.0702], ["C", 0.5, 0.1667, 0.0702], ["C", 0.6667, 0.5, 0.0702], ["C", 0.8333, 0.8333, 0.0702], ["C", 0.6667, 1.0, 0.0702], ["C", 0.8333, 0.3333, 0.0702], ["C", 0.0, 0.6667, 0.0702], ["C", 0.0, 0.1667, 0.0702], ["Si", 0.1667, 0.5, 0.1125], ["Si", 0.3333, 0.8333, 0.1125], ["Si", 0.1667, 1.0, 0.1125], ["Si", 0.3333, 0.3333, 0.1125], ["Si", 0.5, 0.6667, 0.1125], ["Si", 0.5, 0.1667, 0.1125], ["Si", 0.6667, 0.5, 0.1125], ["Si", 0.8333, 0.8333, 0.1125], ["Si", 0.6667, 1.0, 0.1125], ["Si", 0.8333, 0.3333, 0.1125], ["Si", 0.0, 0.6667, 0.1125], ["Si", 0.0, 0.1667, 0.1125], ["C", 0.1667, 0.6667, 0.1266], ["C", 0.3333, 0.0, 0.1266], ["C", 0.1667, 0.1667, 0.1266], ["C", 0.3333, 0.5, 0.1266], ["C", 0.5, 0.8333, 0.1266], ["C", 0.5, 0.3333, 0.1266], ["C", 0.6667, 0.6667, 0.1266], ["C", 0.8333, 0.0, 0.1266], ["C", 0.6667, 0.1667, 0.1266], ["C", 0.8333, 0.5, 0.1266], ["C", 0.0, 0.8333, 0.1266], ["C", 0.0, 0.3333, 0.1266], ["Si", 0.1667, 0.6667, 0.1687], ["Si", 0.3333, 0.0, 0.1687], ["Si", 0.1667, 0.1667, 0.1687], ["Si", 0.3333, 0.5, 0.1687], ["Si", 0.5, 0.8333, 0.1687], ["Si", 0.5, 0.3333, 0.1687], ["Si", 0.6667, 0.6667, 0.1687], ["Si", 0.8333, 0.0, 0.1687], ["Si", 0.6667, 0.1667, 0.1687], ["Si", 0.8333, 0.5, 0.1687], ["Si", 0.0, 0.8333, 0.1687], ["Si", 0.0, 0.3333, 0.1687], ["C", 1.0, 0.5, 0.1826], ["C", 0.1667, 0.8333, 0.1826], ["C", 0.0, 0.0, 0.1826], ["C", 0.1667, 0.3333, 0.1826], ["C", 0.3333, 0.6667, 0.1826], ["C", 0.3333, 0.1667, 0.1826], ["C", 0.5, 0.5, 0.1826], ["C", 0.6667, 0.8333, 0.1826], ["C", 0.5, 1.0, 0.1826], ["C", 0.6667, 0.3333, 0.1826], ["C", 0.8333, 0.6667, 0.1826], ["C", 0.8333, 0.1667, 0.1826], ["Si", 1.0, 0.5, 0.2249], ["Si", 0.1667, 0.8333, 0.2249], ["Si", 0.0, 0.0, 0.2249], ["Si", 0.1667, 0.3333, 0.2249], ["Si", 0.3333, 0.6667, 0.2249], ["Si", 0.3333, 0.1667, 0.2249], ["Si", 0.5, 0.5, 0.2249], ["Si", 0.6667, 0.8333, 0.2249], ["Si", 0.5, 1.0, 0.2249], ["Si", 0.6667, 0.3333, 0.2249], ["Si", 0.8333, 0.6667, 0.2249], ["Si", 0.8333, 0.1667, 0.2249], ["C", 0.1667, 0.6667, 0.239], ["C", 0.3333, 0.0, 0.239], ["C", 0.1667, 0.1667, 0.239], ["C", 0.3333, 0.5, 0.239], ["C", 0.5, 0.8333, 0.239], ["C", 0.5, 0.3333, 0.239], ["C", 0.6667, 0.6667, 0.239], ["C", 0.8333, 0.0, 0.239], ["C", 0.6667, 0.1667, 0.239], ["C", 0.8333, 0.5, 0.239], ["C", 0.0, 0.8333, 0.239], ["C", 0.0, 0.3333, 0.239], ["H", 0.1667, 0.6667, 0.2629], ["H", 0.3333, 0.0, 0.2629], ["H", 0.1667, 0.1667, 0.2629], ["H", 0.3333, 0.5, 0.2629], ["H", 0.5, 0.8333, 0.2629], ["H", 0.5, 0.3333, 0.2629], ["H", 0.6667, 0.6667, 0.2629], ["H", 0.8333, 0.0, 0.2629], ["H", 0.6667, 0.1667, 0.2629], ["H", 0.8333, 0.5, 0.2629], ["H", 0.0, 0.8333, 0.2629], ["H", 0.0, 0.3333, 0.2629], ["O", 0.4714, 0.9491, 0.9068], ["Lu", 0.6212, 0.4666, 0.6722], ["Lu", 0.2385, 0.2202, 0.8033], ["Lu", 0.9692, 0.6576, 0.6792], ["O", 0.1892, 0.9946, 0.8143], ["Lu", 0.4222, 0.0916, 0.7479], ["O", 0.3536, 0.1741, 0.9643], ["O", 0.0446, 0.207, 0.9088], ["O", 0.5059, 0.0218, 0.8357], ["O", 0.4381, 0.738, 0.8504], ["O", 0.2379, 0.4572, 0.726], ["O", 0.9372, 0.7808, 0.7118], ["O", 0.4289, 0.8079, 0.7134], ["O", 0.1683, 0.3211, 0.6512], ["Lu", 0.6514, 0.4645, 0.8047], ["O", 0.0858, 0.2799, 0.7921], ["O", 0.5097, 0.008, 0.6512], ["O", 0.827, 0.152, 0.6479], ["Lu", 0.1195, 0.4498, 0.6818], ["Lu", 0.7723, 0.3685, 0.7441], ["O", 0.1445, 0.46, 0.847], ["O", 0.1547, 0.7911, 0.9009], ["O", 0.2747, 0.1133, 0.8991], ["O", 0.7839, 0.4477, 0.6988], ["Lu", 0.6191, 0.1448, 0.9339], ["O", 0.1408, 0.7541, 0.8392], ["Lu", 0.5214, 0.7103, 0.6807], ["Lu", 0.041, 0.4684, 0.806], ["O", 0.7587, 0.142, 0.8968], ["O", 0.6878, 0.6719, 0.8244], ["O", 0.8206, 0.6446, 0.9616], ["O", 0.9918, 0.0022, 0.9609], ["Lu", 0.8657, 0.0199, 0.6793], ["O", 0.8154, 0.1597, 0.9611], ["O", 0.0094, 0.5079, 0.962], ["O", 0.9229, 0.2706, 0.7014], ["Lu", 0.089, 0.9445, 0.7396], ["Lu", 0.7211, 0.6896, 0.8726], ["O", 0.346, 0.6758, 0.9653], ["O", 0.9383, 0.8581, 0.8592], ["O", 0.3662, 0.1957, 0.6481], ["Lu", 0.4712, 0.654, 0.8088], ["O", 0.8528, 0.2656, 0.8361], ["Lu", 0.7773, 0.3554, 0.875], ["Lu", 0.6177, 0.9392, 0.7428], ["O", 0.1785, 0.328, 0.9633], ["O", 0.2783, 0.0235, 0.7051], ["Lu", 0.2163, 0.6502, 0.8707], ["Lu", 0.0167, 0.2583, 0.7458], ["Lu", 0.8312, 0.0137, 0.93], ["Lu", 0.6737, 0.1412, 0.8039], ["Lu", 0.3277, 0.8766, 0.6802], ["O", 0.1507, 0.8254, 0.6496], ["Lu", 0.426, 0.4525, 0.7474], ["Lu", 0.0338, 0.2497, 0.8609], ["Lu", 0.3119, 0.875, 0.8071], ["O", 0.6664, 0.84, 0.9615], ["Lu", 0.4298, 0.3078, 0.8764], ["O", 0.4976, 0.9685, 0.7765], ["Lu", 0.2001, 0.1404, 0.6774], ["O", 0.5118, 0.5111, 0.9001], ["O", 0.3077, 0.2113, 0.7551], ["O", 0.2272, 0.8669, 0.759], ["O", 0.2228, 0.2329, 0.8505], ["O", 0.6098, 0.3668, 0.8474], ["O", 0.6814, 0.8326, 0.8996], ["O", 0.8044, 0.6398, 0.6482], ["O", 0.4972, 0.5299, 0.6472], ["O", 0.5513, 0.5575, 0.7071], ["O", 0.714, 0.8692, 0.7093], ["Lu", 0.7482, 0.7176, 0.7396], ["O", 0.8845, 0.5528, 0.807], ["O", 0.0013, 0.4592, 0.7564], ["O", 0.795, 0.1432, 0.7629], ["O", 0.6042, 0.2609, 0.78], ["O", 0.4256, 0.4404, 0.7973], ["O", 0.2845, 0.6092, 0.913], ["O", 0.592, 0.2875, 0.9053], ["O", 0.6668, 0.5018, 0.7549], ["O", 0.1456, 0.8227, 0.9633], ["O", 0.9861, 0.4742, 0.8979], ["Lu", 0.3119, 0.8236, 0.9372], ["O", 0.5014, 0.5127, 0.9631], ["Lu", 0.5846, 0.9465, 0.8716], ["Lu", 0.954, 0.7804, 0.8139], ["O", 0.605, 0.1474, 0.7195], ["O", 0.9924, 0.4923, 0.6493], ["O", 0.7991, 0.578, 0.8995], ["O", 0.2661, 0.6487, 0.7923], ["Lu", 0.1868, 0.1516, 0.9377], ["Lu", 0.9789, 0.6481, 0.9289], ["Lu", 0.7241, 0.2286, 0.6783], ["O", 0.3331, 0.6735, 0.6517], ["O", 0.0161, 0.0065, 0.6495], ["O", 0.6697, 0.3264, 0.9643], ["O", 0.045, 0.1007, 0.7137], ["Lu", 0.1609, 0.9452, 0.8667], ["O", 0.145, 0.6541, 0.7], ["Lu", 0.096, 0.4169, 0.9308], ["O", 0.5576, 0.7168, 0.7632], ["Lu", 0.496, 0.6661, 0.9314], ["Lu", 0.2298, 0.6604, 0.7439], ["Lu", 0.6372, 0.4658, 0.9353], ["O", 0.4817, 0.987, 0.9654], ["O", 0.6616, 0.3269, 0.6456], ["O", 0.6857, 0.845, 0.6492], ["O", 0.9163, 0.8497, 0.7714]]}, "definitions": "The barrier for holes is the channel's valence edge less the insulator's, and that for electrons is the insulator's conduction edge less the channel's. By our own rule, the glass's valence edge passes over one filled level for every 20 anions, which in oxides usually puts it 0.2 to 0.7 eV under the highest, and with nitrogen can put it further. Its conduction edge passes over up to as many empty levels that are spread over fewer than ten atoms.", "notes_on_the_results": {"caveats": ["Half or more of this design's stacks partly crystallised, so its mean barriers aren't those of a wholly amorphous insulator."]}, "run_times": ["r²SCAN and HSE06 on the channel's crystal (8 atoms): 8 s on 16 vCPUs (Intel Xeon).", "melt, quench and vibrations of the glass with PET-MAD, 6 runs (100 atoms): 776 to 1,995 s each on 4 vCPUs (AMD EPYC, Intel Xeon).", "r²SCAN relaxation of the glass in the DFT code, 6 runs (100 atoms): 135 to 831 s each on 16 vCPUs (AMD EPYC).", "levels of the glass in the DFT code, once with HSE06 and twice with dielectric-dependent PBE0, 6 runs (100 atoms): 531 to 915 s each on 16 vCPUs (AMD EPYC, Intel Xeon).", "melt and quench of the insulator on the channel with PET-MAD, 10 runs (275 atoms): 764 to 1,769 s each on 16 vCPUs (AMD EPYC, Intel Xeon).", "r²SCAN relaxation of the stack in the DFT code, 10 runs (371 atoms): 278 to 1,493 s each on 16 vCPUs (AMD EPYC, Intel Xeon)."]}